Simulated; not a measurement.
{"formula": "SmFeO3", "space_group": "Pnma", "property": "the band gap in LAK, TASK, mTASK or HLE17, semilocal stand-ins for a hybrid", "method": {"name": "a meta-GGA made for gaps, starting from the crystal as relaxed in r²SCAN+U (U = 2.5 eV on Fe)", "program": "VASP 6.6.1", "settings": {"functional": "HLE17"}, "run_in": "HLE17", "in_general": "Each meta-GGA is self-consistent on the ground state's structure and magnetic order, without spin–orbit coupling. Against measured gaps, our mean signed errors for s–p semiconductors and for insulators over 4.5 eV were: TASK +0.1 and −0.5 eV, mTASK +0.4 and +0.5, LAK −0.2 and −2.4, HLE17 −0.3 and −1.7, and r²SCAN −0.6 and −2.5. All were low for oxides with empty d shells, and TASK averaged −0.7 in oxides and fluorides. VASP gives the levels, and our own scripts find the band edges. Any check in GPAW calls Libxc through a wrapper of our own for LAK and HLE17, and makes some of its PAW files afresh.", "caveats": ["HLE17's authors scaled its exchange and correlation empirically, partly to match semiconductors' measured band gaps, and this crystal may have been among those used.", "Our PAW files hold the 4f electrons of Sm in the core, as those of a trivalent ion, so its 4f moments and levels are left out unless a method treats that shell by name."]}, "structure": {"cell": {"a": 5.626, "b": 7.716, "c": 5.384}, "sites": [["Sm", "4c", 0.061, 0.25, 0.5157], ["Fe", "4a", 0, 0, 0], ["O", "4c", 0.4697, 0.25, 0.4024], ["O", "8d", 0.2012, 0.5512, 0.3]], "relaxed_in": "r²SCAN+U (U = 2.5 eV on Fe)", "starting_structure": "a measured one from the Crystallography Open Database"}, "values": {"band_gap_in_HLE17_in_eV": 1.85, "excess_of_the_least_direct_gap_over_the_band_gap_in_HLE17_in_eV": 0}, "notes_on_the_results": {"notes": ["Band gap in HLE17, by VASP, on the structure and in the magnetic order that r²SCAN+U gave: 1.85 eV, direct, at the zone-boundary point k = (0, 0.5, 0.5). Here k is in the reciprocal axes of the conventional cell.", "Band gap in r²SCAN+U itself, by our DFT code in the ground state: 2.67 eV, direct, at the zone-boundary point k = (0, 0.5, 0.5).", "Moments within atomic spheres in HLE17: Fe 3.86 μB (r²SCAN+U has 3.93)."]}, "run_times": {"this_calculation": ["VASP, HLE17 ground state and band-edge search, including its r²SCAN start (20 atoms, 36 k-points, spin-polarised): 38 min on 16 vCPUs (AMD EPYC)."]}}